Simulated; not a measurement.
{"formula": "Hf2Mn", "space_group": "Cmcm", "property": "electric field gradients and quadrupole couplings", "method": {"name": "r²SCAN", "program": "dft", "known_error": "In our tests on 74 crystals, none a known magnet or with a U, 83 quadrupole couplings lay typically 10% from the measured ones, but small ones can be far off, and in four salts with nearly degenerate d orbitals Fe's Mössbauer splittings were mostly 1.6 to 3 times too large."}, "notes": ["The gradients are for atoms at rest. Vzz is the tensor's principal value of largest size. A coupling is the size of eQVzz/h, for the isotope's tabulated quadrupole moment Q (Stone, IAEA, INDC(NDS)-0833, 2021). A site's number counts its element's sites in the structure's order.", "Spin–orbit coupling is left out, which can move the gradients at and beside Hf. In our tests it moved some heavy elements' by next to nothing, and Bi's in Bi₂Se₃ by over half.", "The gradients are those of the magnetic state, whose order, uneven filling of the orbitals or slight distortion can give a site a gradient or an asymmetry that the structure's symmetry forbids. Where it makes a site's atoms differ, the largest is given. An NQR line leaves out the hyperfine field of that order, which would split it.", "The remaining notes are on the crystal's structure and ground state.", "r²SCAN can give a metal moments that are too large, or that the real one lacks, and can choose the wrong order.", "r²SCAN's large moments on Mn made several metals' volumes over 5% too large in our tests."], "caution": "Some of these results are doubtful; see the notes after them.", "structure": {"cell": {"a": 3.12, "b": 15.783, "c": 4.805}, "sites": [["Hf", "4c", 0, 0.0983, 0.25], ["Hf", "4c", 0, 0.7799, 0.25], ["Mn", "4c", 0, 0.4463, 0.25]], "relaxed_in": "r²SCAN", "starting_structure": "a guess, made by putting other elements into a known structure and scaling its cell"}, "values": {"sites": {"Hf1": {"Vzz_1e21_V_per_m2": 6.63, "asymmetry": 0.9, "isotope": "177Hf", "quadrupole_coupling_size_MHz": 540, "highest_NQR_line_MHz": 106}, "Hf2": {"Vzz_1e21_V_per_m2": 15.9, "asymmetry": 0.01, "isotope": "177Hf", "quadrupole_coupling_size_MHz": 1292, "highest_NQR_line_MHz": 277}, "Mn": {"Vzz_1e21_V_per_m2": 1.31, "asymmetry": 0.72, "Vzz_axis": "along a (towards a neighbouring Mn)", "isotope": "55Mn", "quadrupole_coupling_size_MHz": 10.5, "highest_NQR_line_MHz": 2.89}}}, "ground_state": {"method": "r²SCAN", "program": "dft", "energy_above_hull_meV_per_atom": 92, "magnetic_order": "ferromagnetic", "kind_of_order_is_decided_in_this_method": false}, "notes_on_the_results": {"notes": ["By Löwdin's projections, Mn's d orbitals hold 5.55 electrons, and dxy + dx²−y² − (dxz + dyz)/2 − dz² is +0.01, with z along the axis of Vzz. These counts move charge from anions to cations, so they compare only between sites with like neighbours, and to about 0.03 electron. A positive imbalance makes Vzz more positive, but uneven p orbitals, which aren't counted, often outweigh it.", "At Hf1 and Hf2, a coarser mesh of k-points may change the gradient by up to a quarter, or by 0.04 × 10²¹ V/m² where it is small.", "Where the asymmetry is near 1, Vzz's sign and axis say little.", "The remaining notes are on the crystal's structure and ground state.", "The crystal's relaxation moved far from the starting structure.", "Another structure of this formula, one from the Materials Project in space group Fd-3m, lies 55 meV per atom below the crystal.", "The magnetic order is undecided, since the lowest states are too close to rank with confidence."]}, "run_times": {"this_property": ["r²SCAN single point with electric field gradients, 2 runs (6 atoms, spin-polarised): 78 s (1,620 k-points) and 2.7 min (3,520 k-points) on 16 vCPUs (Intel Xeon).", "r²SCAN single point (6 atoms, 800 k-points, spin-polarised): 58 s on 16 vCPUs (Intel Xeon).", "Together these used 79 vCPU-minutes."]}}